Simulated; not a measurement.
{"formula": "RbNa2PdO2", "space_group": "Pnnm", "property": "electric field gradients and quadrupole couplings", "method": {"name": "r²SCAN", "program": "dft", "known_error": "In our tests on 74 crystals, none a known magnet or with a U, 83 quadrupole couplings lay typically 10% from the measured ones, but small ones can be far off, and in four salts with nearly degenerate d orbitals Fe's Mössbauer splittings were mostly 1.6 to 3 times too large."}, "notes": ["The gradients are for atoms at rest. Vzz is the tensor's principal value of largest size. A coupling is the size of eQVzz/h, for the isotope's tabulated quadrupole moment Q (Stone, IAEA, INDC(NDS)-0833, 2021).", "The gradients are those of the magnetic state, whose order, uneven filling of the orbitals or slight distortion can give a site a gradient or an asymmetry that the structure's symmetry forbids. Where it makes a site's atoms differ, the largest is given. An NQR line leaves out the hyperfine field of that order, which would split it.", "The remaining notes are on the crystal's structure and ground state.", "r²SCAN can choose the wrong magnetic order, or give one to a crystal that really has none."], "caution": "The crystal's structure or ground state is in some doubt; see the notes after the results.", "values": {"sites": {"Rb": {"Vzz_1e21_V_per_m2": 6.88, "asymmetry": 0.25, "isotope": "87Rb", "quadrupole_coupling_size_MHz": 22.2, "highest_NQR_line_MHz": 11.2}, "Na": {"Vzz_1e21_V_per_m2": 2.27, "asymmetry": 0.21, "Vzz_axis": "at 90° to its shortest bond (to O)", "isotope": "23Na", "quadrupole_coupling_size_MHz": 5.71, "highest_NQR_line_MHz": 2.88}, "Pd": {"Vzz_1e21_V_per_m2": null}, "O": {"Vzz_1e21_V_per_m2": -7.51, "asymmetry": 0.31, "isotope": "17O", "quadrupole_coupling_size_MHz": 4.65, "highest_NQR_line_MHz": 1.37}}}, "structure": {"cell": {"a": 5.586, "b": 9.754, "c": 4.131}, "sites": [["Rb", "2a", 0, 0, 0], ["Na", "4g", 0.4423, 0.2186, 0], ["Pd", "2c", 0, 0.5, 0], ["O", "4g", 0.2178, 0.656, 0]], "relaxed_in": "r²SCAN", "starting_structure": "a calculated one from the Alexandria database"}, "ground_state": {"method": "r²SCAN", "program": "dft", "energy_above_hull_meV_per_atom": 86, "magnetic_order": "antiferromagnetic", "kind_of_order_is_decided_in_this_method": false}, "notes_on_the_results": {"notes": ["In 10²¹ V/m², Vzz comes out as +25.8 (asymmetry 0.14) at Pd. That isn't given as a value, since it's what is left of large parts that cancel, on which our codes have disagreed.", "The remaining notes are on the crystal's structure and ground state.", "The magnetic order is undecided, since the lowest states are too close to rank with confidence.", "The gap depends on the order: in r²SCAN and on the same k-points, another state, with a net moment of 1.0 μB per formula unit, has a gap that is 0.18 eV narrower.", "Without a U, the gap in r²SCAN of a compound with moments on an open d shell can be several times too narrow."]}, "run_times": {"this_property": ["r²SCAN single point with electric field gradients (24 atoms, 96 k-points, spin-polarised): 59 s on 16 vCPUs (Intel Xeon)."]}}